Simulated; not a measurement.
{"formula": "GaAl3As4", "space_group": "P-43m", "property": "band gap under pressure", "method": {"name": "r²SCAN, from cells of slightly less and more volume with the shape and atoms relaxed, at 0 K", "program": "dft", "known_error": "In our tests of r²SCAN on nine mostly stiff crystals without moments, the gap's dE/d ln V was on average 1.0 eV from the measured one and its dE/dP 7 meV per GPa, though a soft crystal's error per GPa can be many times that."}, "notes": ["The remaining notes are on the crystal's structure and ground state.", "The gap in r²SCAN is typically 20 to 30% too narrow, by our tests."], "caution": "Some of these results are doubtful; see the notes after them.", "structure": {"cell": {"a": 5.677}, "sites": [["Ga", "1a", 0, 0, 0], ["Al", "3c", 0, 0.5, 0.5], ["As", "4e", 0.2504, 0.2504, 0.2504]], "relaxed_in": "r²SCAN", "starting_structure": "an ordered model of a disordered alloy, made by putting other elements into a structure from the Materials Project or the Crystallography Open Database and relaxing it with the learned potential PET-OMat"}, "values": {"gap_slope_with_pressure_meV_per_GPa": 45.5, "gap_slope_with_log_volume_eV": -3.41, "least_direct_gap_slope_with_log_volume_eV": null, "hydrostatic_bulk_modulus_GPa": 75.0}, "ground_state": {"method": "r²SCAN", "program": "dft", "energy_above_hull_meV_per_atom": 3, "band_gap_eV": 1.52, "magnetic_order": "none"}, "notes_on_the_results": {"notes": ["With 2% less and more volume (steps of 0.02 in ln V), and the shape and atoms relaxed, the pressure changes by +1.56 and −1.43 GPa, which is a bulk modulus of 75.0 GPa.", "The r²SCAN gap changes by +69 meV when squeezed and by −68 meV when stretched, so dE/d ln V is −3.41 eV and dE/dP is 45.5 meV per GPa.", "The least direct gap changes by +47 meV when squeezed and by −62 meV when stretched. Those make no single slope. The squeezed side alone gives a dE/d ln V of −2.33 eV and the stretched side −3.09, and neither counts as a result."]}, "run_times": {"this_property": ["r²SCAN relaxation in a fixed cell, 3 runs (8 atoms, 256 k-points): from 9 s (1 step) to 13 s (2 steps) on 4 vCPUs (AMD EPYC), summing to 32 s.", "r²SCAN single point with band energies, 3 runs (8 atoms, 54 k-points, bands at 26 k-points): 9 to 10 s each on 4 vCPUs (AMD EPYC), summing to 29 s.", "Together these used 4.1 vCPU-minutes."]}}